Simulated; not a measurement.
{"formula": "Ru2ZrSi", "space_group": "Fm-3m", "property": "refractive index and optical absorption", "method": {"name": "r²SCAN by independent particles, moved to HSE06's gap, without excitons, local fields, phonons or spin–orbit coupling", "program": "dft"}, "notes": ["The onsets share the error of HSE06's gap. In our tests on 13 compounds of Ru, Rh or Os without moments, to which it gave under 2.3 eV, HSE06's gap was always wider than the measured one, by 0.35 eV on average.", "The remaining notes are on the crystal's structure and ground state.", "In an intermetallic compound, boride, carbide or silicide of a transition metal, the gap in r²SCAN can be too wide as well as too narrow."], "caution": "Some of these results are doubtful; see the notes after them.", "structure": {"cell": {"a": 6.176}, "sites": [["Ru", "8c", 0.25, 0.25, 0.25], ["Zr", "4a", 0, 0, 0], ["Si", "4b", 0.5, 0.5, 0.5]], "relaxed_in": "r²SCAN", "starting_structure": "a calculated one from the Materials Project"}, "values": {"refractive_index_at_long_wavelengths": 4.78, "electronic_permittivity": 22.9, "refractive_index_at_589_nm": 5.51, "abbe_number": null, "onset_of_direct_absorption_at_1_per_μm_eV": 1.01, "onset_above_band_gap_eV": 0.08, "onset_of_direct_absorption_at_10_per_μm_eV": 1.52, "direct_absorption_at_589_nm_per_μm": 35, "efficiency_of_an_ideal_solar_cell_0.5_μm_thick_by_direct_absorption_percent": 28.0}, "ground_state": {"method": "r²SCAN", "program": "dft", "energy_above_hull_meV_per_atom": 0, "magnetic_order": "none"}, "notes_on_the_results": {"notes": ["The shift to HSE06's gap, of 0.51 eV, is probably set by d or f levels. It would then be false for the other transitions, and this spectrum far from the real one.", "Every transition is moved up by 0.51 eV, which makes the least direct gap 1.01 eV, as in HSE06. The band gap in HSE06 is 0.93 eV, and without phonons nothing is absorbed between the two.", "The transition across r²SCAN's least direct gap, at Γ, is allowed: its Kane energy 2|p|²/m is 3.44 eV, as a mean over polarisations. Several states lie at each end, and the Kane energy is summed over those at one end.", "Up to 8 eV, the mean ε₂, smoothed, has peaks of 24 at 3.0 eV, 33 at 4.3 eV and 28 at 5.2 eV.", "Light of 589 nm lies above the direct gap, so the index there is the real part of a complex one, which we haven't tested and which can change fast with the wavelength. The index doesn't rise from 656 nm to 486, where it is 5.63 and 5.23, so it has no Abbe number.", "Sunlight (AM1.5G) offers 51.7 mA/cm² above the band gap of 0.93 eV, of which a film 500 nm thick on a mirror, with no reflection at its front, absorbs 47.2 by direct transitions. With only the radiative loss of a perfect absorber with that gap, a film's efficiency would be 28.0%. That is as uncertain as the absorption near the edge.", "The shift exceeds the gap that it corrects, so the strength of the absorption near the edge is uncertain."], "on_the_method": {"known_error": "In our test on pyrite, in which so large a shift was set by d levels, this method put the edge of absorption over 1 eV too high."}}, "run_times": {"this_property": ["HSE06 single point (4 atoms, 6×6×6 k-mesh): 6 s on 16 vCPUs (AMD EPYC).", "r²SCAN single point with independent-particle optics, 2 runs (4 atoms, 8×8×8 k-mesh): 5 s (1 k-point for the optics, 21 empty bands) and 12 s (29 empty bands) on 4 vCPUs (AMD EPYC).", "Together these used 2.7 vCPU-minutes."]}}